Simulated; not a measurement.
{"series": "recombinative desorption, as the site changes (reaction: Br* + H* → HBr(g); crystal: 4H-SiC; face: (0001) with bilayer steps; cover of the other sites: H)", "what_changes": "the site", "about": "These values are gathered from the members' own records, and the series may have further members that aren't given here. A pair of members is compared in the methods that have both. The methods disagree on it if two put it in opposite orders, each by more than any stated margin, and it's otherwise too close to tell if one is within that margin. Signs are counted likewise. A percentage is null where the mean size is within the margin. Agreement between methods doesn't show that they're right.", "quantities": [{"quantity": "the largest rise on the whole way from the reactants to the products, any desorption included, in eV", "methods_and_checks": [{"for": ["at an atom of a step's edge and a top atom bonded to it (C–Br and Si–H)"], "about": "Plane-wave PAW DFT on slabs in the DFT code, with no zero-point terms. A learned potential proposed the structures, r²SCAN+rVV10 converged them, and any other method is a single point on those. This sort of step missed our check against measurements. Against 6 measured barriers to the desorption of H₂ from Si, Ge and diamond, and of HCl and HBr from Ge, with zero-point terms added and the lowest of our mechanisms for each, r²SCAN+rVV10 was off by 0.33 eV on average (15% of their mean size), and too high in 4. On the same structures the error was 0.34 eV (15%) in HSE06-D3(BJ), 0.43 eV (19%) in rev-vdW-DF2, 0.49 eV (21%) in RPBE. Of 8 differences over 0.3 eV between those cases, r²SCAN+rVV10 had the right sign in 8, and was off by 0.63 eV (39%) on average. Most of the references rest on desorption peaks with an assumed prefactor, and are uncertain by about 15%. The largest misses, on diamond, are each for one mechanism. RPBE has no dispersion term, so can put a state that dispersion binds, as it does a large adsorbed molecule, far too high. The methods' agreement is therefore also counted without it. A value “on a cluster” is a hybrid's on the slab, corrected to the named method on a cluster that is cut from it, and so isn't independent of that hybrid's."}, {"for": ["at an atom of a step's edge and the lower terrace's nearest (C–Br and Si–H)", "at two neighbouring atoms of a step's edge (C–Br and C–H)"], "about": "Plane-wave PAW DFT on slabs in the DFT code, with no zero-point terms. A learned potential proposed the structures, r²SCAN+rVV10 converged them, and any other method is a single point on those. This sort of step missed our check against measurements. Against 6 measured barriers to the desorption of H₂ from Si, Ge and diamond, and of HCl and HBr from Ge, with zero-point terms added and the lowest of our mechanisms for each, r²SCAN+rVV10 was off by 0.33 eV on average (15% of their mean size), and too high in 4. On the same structures the error was 0.34 eV (15%) in HSE06-D3(BJ), 0.43 eV (19%) in rev-vdW-DF2, 0.49 eV (21%) in RPBE. Of 8 differences over 0.3 eV between those cases, r²SCAN+rVV10 had the right sign in 8, and was off by 0.63 eV (39%) on average. Most of the references rest on desorption peaks with an assumed prefactor, and are uncertain by about 15%. The largest misses, on diamond, are each for one mechanism. RPBE has no dispersion term, so can put a state that dispersion binds, as it does a large adsorbed molecule, far too high. The methods' agreement is therefore also counted without it."}], "members": [{"member": "at an atom of a step's edge and a top atom bonded to it (C–Br and Si–H)", "note": "Its own record lists a doubt. The program warned of one of its states in rev-vdW-DF2 and RPBE.", "r²SCAN+rVV10": 2.22, "HSE06-D3(BJ)": 2.44, "rev-vdW-DF2": 2.2, "RPBE": 1.93}, {"member": "at an atom of a step's edge and the lower terrace's nearest (C–Br and Si–H)", "note": "No path was found."}, {"member": "at two neighbouring atoms of a step's edge (C–Br and C–H)", "note": "No saddle was found. Its own record lists a doubt.", "r²SCAN+rVV10": 3.08, "HSE06-D3(BJ)": 3.42, "rev-vdW-DF2": 3.24, "RPBE": 2.51, "ωB97M-V": 3.56}], "agreement": {"margin": 0.03, "all methods but RPBE": {"on_each_member's_sign": {"agree": 2, "disagree": 0}, "on_each_pair's_order": {"agree": 1, "disagree": 0}}, "all methods": {"on_each_member's_sign": {"agree": 2, "disagree": 0}, "on_each_pair's_order": {"agree": 1, "disagree": 0}}, "HSE06-D3(BJ) against r²SCAN+rVV10": {"on_each_member's_sign": {"agree": 2, "disagree": 0}, "on_each_pair's_order": {"agree": 1, "disagree": 0}, "mean_difference": 0.28, "mean_absolute_difference_as_percent_of_the_mean_size": 10.6, "mean_absolute_difference_in_changes_between_members_as_percent_of_their_mean_size": 14.0}, "rev-vdW-DF2 against r²SCAN+rVV10": {"on_each_member's_sign": {"agree": 2, "disagree": 0}, "on_each_pair's_order": {"agree": 1, "disagree": 0}, "mean_difference": 0.07, "mean_absolute_difference_as_percent_of_the_mean_size": 3.4, "mean_absolute_difference_in_changes_between_members_as_percent_of_their_mean_size": 20.9}, "RPBE against r²SCAN+rVV10": {"on_each_member's_sign": {"agree": 2, "disagree": 0}, "on_each_pair's_order": {"agree": 1, "disagree": 0}, "mean_difference": -0.43, "mean_absolute_difference_as_percent_of_the_mean_size": 16.2, "mean_absolute_difference_in_changes_between_members_as_percent_of_their_mean_size": 32.6}}}, {"quantity": "the reaction energy, in eV", "methods_and_checks": [{"for": ["at an atom of a step's edge and a top atom bonded to it (C–Br and Si–H)"], "about": "Plane-wave PAW DFT on slabs in the DFT code, with no zero-point terms. A learned potential proposed the structures, r²SCAN+rVV10 converged them, and any other method is a single point on those. This sort of step missed our check against measurements. Against 6 measured barriers to the desorption of H₂ from Si, Ge and diamond, and of HCl and HBr from Ge, with zero-point terms added and the lowest of our mechanisms for each, r²SCAN+rVV10 was off by 0.33 eV on average (15% of their mean size), and too high in 4. On the same structures the error was 0.34 eV (15%) in HSE06-D3(BJ), 0.43 eV (19%) in rev-vdW-DF2, 0.49 eV (21%) in RPBE. Of 8 differences over 0.3 eV between those cases, r²SCAN+rVV10 had the right sign in 8, and was off by 0.63 eV (39%) on average. Most of the references rest on desorption peaks with an assumed prefactor, and are uncertain by about 15%. The largest misses, on diamond, are each for one mechanism. RPBE has no dispersion term, so can put a state that dispersion binds, as it does a large adsorbed molecule, far too high. The methods' agreement is therefore also counted without it. A value “on a cluster” is a hybrid's on the slab, corrected to the named method on a cluster that is cut from it, and so isn't independent of that hybrid's."}, {"for": ["at an atom of a step's edge and the lower terrace's nearest (C–Br and Si–H)", "at two neighbouring atoms of a step's edge (C–Br and C–H)"], "about": "Plane-wave PAW DFT on slabs in the DFT code, with no zero-point terms. A learned potential proposed the structures, r²SCAN+rVV10 converged them, and any other method is a single point on those. This sort of step missed our check against measurements. Against 6 measured barriers to the desorption of H₂ from Si, Ge and diamond, and of HCl and HBr from Ge, with zero-point terms added and the lowest of our mechanisms for each, r²SCAN+rVV10 was off by 0.33 eV on average (15% of their mean size), and too high in 4. On the same structures the error was 0.34 eV (15%) in HSE06-D3(BJ), 0.43 eV (19%) in rev-vdW-DF2, 0.49 eV (21%) in RPBE. Of 8 differences over 0.3 eV between those cases, r²SCAN+rVV10 had the right sign in 8, and was off by 0.63 eV (39%) on average. Most of the references rest on desorption peaks with an assumed prefactor, and are uncertain by about 15%. The largest misses, on diamond, are each for one mechanism. RPBE has no dispersion term, so can put a state that dispersion binds, as it does a large adsorbed molecule, far too high. The methods' agreement is therefore also counted without it."}], "members": [{"member": "at an atom of a step's edge and a top atom bonded to it (C–Br and Si–H)", "note": "Its own record lists a doubt.", "r²SCAN+rVV10": 1.95, "HSE06-D3(BJ)": 2.09, "rev-vdW-DF2": 1.88, "RPBE": 1.22, "ωB97M-V on a cluster": 2.07}, {"member": "at an atom of a step's edge and the lower terrace's nearest (C–Br and Si–H)", "note": "Its own record lists a doubt.", "r²SCAN+rVV10": 2.57, "HSE06-D3(BJ)": 2.88, "rev-vdW-DF2": 2.63, "RPBE": 1.91}, {"member": "at two neighbouring atoms of a step's edge (C–Br and C–H)", "note": "Its own record lists a doubt.", "r²SCAN+rVV10": 3.08, "HSE06-D3(BJ)": 3.42, "rev-vdW-DF2": 3.24, "RPBE": 2.51, "ωB97M-V": 3.56}], "agreement": {"margin": 0.03, "all methods but RPBE and ωB97M-V on a cluster": {"on_each_member's_sign": {"agree": 3, "disagree": 0}, "on_each_pair's_order": {"agree": 3, "disagree": 0}}, "all methods": {"on_each_member's_sign": {"agree": 3, "disagree": 0}, "on_each_pair's_order": {"agree": 3, "disagree": 0}}, "HSE06-D3(BJ) against r²SCAN+rVV10": {"on_each_member's_sign": {"agree": 3, "disagree": 0}, "on_each_pair's_order": {"agree": 3, "disagree": 0}, "mean_difference": 0.263, "mean_absolute_difference_as_percent_of_the_mean_size": 10.4, "mean_absolute_difference_in_changes_between_members_as_percent_of_their_mean_size": 17.7}, "rev-vdW-DF2 against r²SCAN+rVV10": {"on_each_member's_sign": {"agree": 3, "disagree": 0}, "on_each_pair's_order": {"agree": 3, "disagree": 0}, "mean_difference": 0.05, "mean_absolute_difference_as_percent_of_the_mean_size": 3.8, "mean_absolute_difference_in_changes_between_members_as_percent_of_their_mean_size": 20.4}, "RPBE against r²SCAN+rVV10": {"on_each_member's_sign": {"agree": 3, "disagree": 0}, "on_each_pair's_order": {"agree": 3, "disagree": 0}, "mean_difference": -0.653, "mean_absolute_difference_as_percent_of_the_mean_size": 25.8, "mean_absolute_difference_in_changes_between_members_as_percent_of_their_mean_size": 14.2}}}]}